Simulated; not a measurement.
{"formula": "ZrWMoO8", "space_group": "R3", "property": "orbital make-up of the electronic states", "method": {"name": "r²SCAN, with Löwdin's projections of the states", "program": "our DFT code", "known_error": "In our tests on 61 crystals, our DFT code and VASP agreed within 0.05 eV on a centre and 1 point on a share nine times in ten, but another choice of orbitals often changes a share by 10 to 60% of itself, and typically moves a centre by 0.1 eV, or by 0.3 for an early metal's d and 0.7 for a metal's p."}, "notes": ["Our DFT code projects the states on free atoms' orbitals, made orthogonal by Löwdin's method, and our own script averages over energy, so counts and shares are approximate.", "A shell's centre is the mean energy of the middle 80% of its filled states, over all its element's atoms, and its marks are the means around their 10% and 90% points. Its count includes its share of the bonds, so a formally empty shell has one too.", "What a shell has below the lowest energy that is counted, as in the 2s bands of N, O and F, is left out, so its count can be short.", "Energies are from the valence-band top, and states are counted down to −12 eV. A shell may have gaps between its marks, so its centre is a mean and needn't be a level. Weight in a distant band can pull a mark far out, and the centre too.", "The shares of the highest filled and the lowest empty state are means over any states that are degenerate with them. Those within 0.3 eV can differ, since a flatter band nearby can outweigh that state.", "The rest of the states lies in shells that aren't named, such as most elements' outer s, or in no orbital, as between the atoms. Most metals' empty p shells aren't projected on, so their neighbours' counts and shares take in part of that weight.", "These states are calculated without spin–orbit coupling, which would split W 5d.", "The remaining notes are on the crystal's structure and ground state.", "In a wide-gap oxide of Ti, V, Nb, Ta, Mo or W, the gap in r²SCAN is typically 0 to 15% below the measured edge of absorption, by our tests."], "structure": {"cell": {"a": 9.86, "c": 17.682}, "sites": [["Zr", "3a", 0, 0, 0], ["Zr", "3a", 0, 0, 0.2926], ["Zr", "3a", 0, 0, 0.5881], ["W", "9b", 0.0053, 0.7019, 0.8587], ["Mo", "9b", 0.0355, 0.3607, 0.3951], ["O", "9b", 0.004, 0.1731, 0.659], ["O", "9b", 0.0207, 0.1837, 0.3603], ["O", "9b", 0.0224, 0.1888, 0.0623], ["O", "9b", 0.0463, 0.5957, 0.436], ["O", "9b", 0.1173, 0.3784, 0.4841], ["O", "9b", 0.1688, 0.6872, 0.8938], ["O", "9b", 0.1669, 0.6719, 0.5954], ["O", "9b", 0.1691, 0.689, 0.1919]], "relaxed_in": "r²SCAN", "starting_structure": "a calculated one from the Alexandria database"}, "values": {"filled_shells": {"Zr 4d": {"electrons_per_atom": 1.6, "centre_eV": -3.24, "lower_mark_eV": -5.0, "upper_mark_eV": -1.3}, "W 5d": {"electrons_per_atom": 3.1, "centre_eV": -3.77, "lower_mark_eV": -4.9, "upper_mark_eV": -2.3}, "Mo 4d": {"electrons_per_atom": 3.3, "centre_eV": -3.87, "lower_mark_eV": -4.9, "upper_mark_eV": -2.4}, "O 2p": {"electrons_per_atom": 4.8, "centre_eV": -2.14, "lower_mark_eV": -4.5, "upper_mark_eV": -0.4}}, "shares_within_0.3_eV_of_the_valence_band_top_percent": {"O 2p": 97, "W 5d": 1, "Mo 4d": 1, "Zr 4d": 1, "the rest": 1}, "shares_within_0.3_eV_of_the_conduction_band_bottom_percent": {"Mo 4d": 39, "Zr 4d": 28, "O 2p": 20, "W 5d": 11, "the rest": 3}, "shares_of_the_highest_filled_state_percent": {"O 2p": 98, "Mo 4d": 1, "W 5d": 1, "the rest": 1}, "shares_of_the_lowest_empty_state_percent": {"Mo 4d": 38, "Zr 4d": 30, "O 2p": 17, "W 5d": 14, "the rest": 2}}, "ground_state": {"method": "r²SCAN", "program": "our DFT code", "energy_above_hull_meV_per_atom": 20, "magnetic_order": "none"}, "notes_on_the_results": {"notes": ["The remaining notes are on the crystal's structure and ground state.", "An estimate puts this formula's other structure higher. It rests on a stored DFT result in our DFT code's r²SCAN+D4, shifted by a fit to the scale of our DFT code's r²SCAN. Only the shift depends on a structure that a learned potential relaxed."]}, "run_times": {"this_property": ["Our DFT code, r²SCAN single point with density of states (33 atoms, 4×4×4 k-mesh, 8×8×8 k-mesh for the density of states): 3.6 min on 16 vCPUs (Intel Xeon)."]}}